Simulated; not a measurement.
{"step": "CF3C(O)CC(CF)O* → CC(O)CC(CF3)O* + F*", "face": "θ-CuAl₂(101)", "about": "Part of a network of reactions for the thermal atomic layer deposition of CuAl2 on itself. The slab was cut from the crystal at rev-vdW-DF2's lattice (a = 6.044, c = 4.870 Å), and is 6.3 Å thick, with its lowest 42% of atoms held and Al and Cu outermost. In rev-vdW-DF2 its surface energy is 20% above that of the lowest face that was tried, (001), at chemical potentials midway between those of the film's equilibria with its two neighbouring solids. In rev-vdW-DF2's tests of this slab with Cl, CO and an adatom, a finer k-mesh than the energies' moved an energy of adsorption by up to 0.03 eV (2.5%), a wider cell (where the site was the same) by 0.01 eV (1.1%), and more held layers by 0.11 eV (10.4%), where the percentages are of those energies' mean size. By rev-vdW-DF2's static energies this ending would take up more Al even at the film's Al-poor limit, so a lone fragment here binds to a face that would probably be partly covered. The film is taken to be this form of the crystal, though it may grow in another, or be amorphous.", "method": "Plane-wave PAW DFT in our DFT code. rev-vdW-DF2 made the structures and vibrations, from starts that learned potentials proposed, and r²SCAN+rVV10, optB88-vdW and RPBE are single points on those structures. optB88-vdW is close kin to rev-vdW-DF2, so their agreement shows little, and RPBE has no dispersion, so it binds large fragments too weakly. A star marks what is adsorbed. Each fragment is alone in its cell on a clean face, where a film that grows is crowded and rough. Energies are electronic, with no zero-point energy unless they say so. The slab is Al64Cu32, with its lowest 40 atoms held, in a cell of 1.88 nm² by 22.5 Å, with a dipole correction. Its k-mesh is 2×2 shifted for structures and 2×2 shifted for energies, which are extrapolated from a Gaussian smearing of 0.2 eV. Each energy had a search for lower electronic states. rev-vdW-DF2's also tested for a magnet, and the other methods have spin only where it found one. Wavenumbers are with the slab held still, so by the reduced mass the stretch of a bond to one of its atoms is too low, by up to about half where that atom is much the lighter. Reactants and products are each at their lowest found, and apart, from runs that aren't among those timed here. Atoms count as bonded within 1.22 times the sum of their covalent radii plus 0.1 Å, and hollows of different stacking aren't told apart.", "search": "The learned potential PET-MAD began 18 scans and 40 guesses with the bonds half made, and refined the lowest, which it also tried at 24 other places. Another learned potential climbed from 32 copies of the lowest tops. DFT tried 4 of the lowest paths, and a lower one may exist. Moves between sites and conformers are taken to be faster than the step. One calculator jumped between all these structures, which is the likely cause of any warning on its trajectory's energy.", "known_errors": ["Against 15 barriers of small molecules on Ru, Rh, Ir and NiAl, derived from measurements (three are those of functionals that match molecular beams, one of them RPBE), the mean absolute error was 0.41 eV (46% of the mean size) in rev-vdW-DF2, 0.50 (55%) in r²SCAN+rVV10, 0.35 (39%) in optB88-vdW and 0.16 (18%) in RPBE. On average rev-vdW-DF2 put the 7 from the gas 0.56 eV (77%) too low, the 5 splittings on the surface 0.29 eV (31%) too low and the 3 recombinations 0.28 eV (22%) too high. In rev-vdW-DF2, 29 differences between them of over 0.2 eV (0.87 on average) were 58% off, and 86% had the right sign. So rev-vdW-DF2 missed our pass mark (0.2 eV and 25%, with differences under 50% off and 85% right in sign). RPBE met it. Trends between faces are barely tested. No measured case had a halogen, a precursor or a large ligand, or was on Mo or a silicide.", "A random 162 steps were searched again on PET-MAD alone, about three times as hard and from another seed. In rev-vdW-DF2 its top was over 0.1 eV lower (about 14% of a typical barrier) in 24, and that much higher in 11. Only 10 of the lower ones were converged saddles that lead to the products, and those were at most 0.5 eV lower.", "As a test of the program alone, VASP made r²SCAN+rVV10 single points on the same structures for 1099 steps of smaller fragments without spin. Its barriers differed from our DFT code's by a mean 0.004 eV (0.6% of their mean size), and by at most 0.03."], "outcome": "The top is a saddle that was converged on DFT's forces, with a negative curvature along its mode. DFT relaxations from its two sides gave the structures before and after it. Those could stop at 0.05 eV/Å, so either may be a shelf and no true minimum.", "top_above_the_reactants_eV": {"rev-vdW-DF2": 0.23, "r²SCAN+rVV10": 0.23, "optB88-vdW": 0.27, "RPBE": 0.2, "range": "0.07 eV, 30% of their mean size (0.04 eV without RPBE)"}, "reaction_energy_eV": {"rev-vdW-DF2": -2.18, "r²SCAN+rVV10": -2.39, "optB88-vdW": -2.17, "RPBE": -2.13, "range": "0.26 eV, 12% of their mean size (0.22 eV without RPBE)", "signs": "agree"}, "rates": {"about": "By transition-state theory, at kT/h over the highest in free energy of the top and the two sides, with no tunnelling, diffusion or count of equivalent paths. Where two fragments meet, a constant is per site, and is to be multiplied by both coverages. The adsorbate's atoms vibrate harmonically on a rigid slab, with imaginary modes and those under 50 cm⁻¹ raised to that, which understates the entropy of what is loosely bound.", "°C": [200, 300, 400], "forward": {"rev-vdW-DF2_zero_point_change_to_the_top_eV": -0.06, "rev-vdW-DF2_prefactor_over_the_top_at_300_°C_per_s": "9.5e+12", "log10_rate_constant_per_s": {"rev-vdW-DF2": [11.1, 11.5, 11.8], "r²SCAN+rVV10": [11.1, 11.5, 11.8], "optB88-vdW": [10.6, 11.1, 11.4], "RPBE": [11.4, 11.8, 12.0], "range": [0.8, 0.7, 0.6], "range_without_RPBE": [0.5, 0.4, 0.4]}}, "backward": {"rev-vdW-DF2_zero_point_change_to_the_top_eV": -0.02, "rev-vdW-DF2_prefactor_over_the_top_at_300_°C_per_s": "3.4e+12", "log10_rate_constant_per_s": {"rev-vdW-DF2": [-12.9, -8.4, -5.3], "r²SCAN+rVV10": [-15.1, -10.3, -6.8], "optB88-vdW": [-13.2, -8.7, -5.5], "RPBE": [-12.0, -7.7, -4.7], "range": [3.1, 2.6, 2.1], "range_without_RPBE": [2.2, 1.9, 1.5]}}}, "in_rev-vdW-DF2": {"apart": {"CF3C(O)CC(CF)O*": "O to 1 Al (×2); C to 1 Al; F to 1 Al; C to 1 Al and 1 Cu", "CC(O)CC(CF3)O*": "C to 3 Al; O to 1 Al (×2); C to 1 Al and 1 Cu", "F*": "F to 1 Al"}, "along_the_path": {"before": {"eV_against_the_top_on_the_structures_mesh": -0.07, "parting_C3–F4_Å": 1.51, "bonded": "O to 1 Al (×2); C to 1 Al; F to 1 Al; C to 1 Al and 1 Cu"}, "top": {"eV_against_the_top_on_the_structures_mesh": 0.0, "parting_C3–F4_Å": 1.76, "bonded": "O to 1 Al (×2); C to 1 Al; F to 1 Al; C to 1 Al and 1 Cu"}, "after": {"eV_against_the_top_on_the_structures_mesh": -2.54, "parting_C3–F4_Å": 3.49, "bonded": "O to 1 Al (×2); C to 3 Al; F to 2 Al; C to 1 Al and 1 Cu"}}, "at_the_top": {"bonds_to_the_slab_Å": {"O1–Al(s)": [1.81], "C3–Al(s)": [1.98], "F4–Al(s)": [1.84], "C5–Cu(s)": [2.04], "C5–Al(s)": [2.15], "O7–Al(s)": [1.83]}, "own_bonds_Å": {"O1–C2": 1.33, "C2–C3": 1.37, "C3–F4": 1.76, "C2–C5": 1.47, "C5–C6": 1.38, "C6–O7": 1.31, "C6–C8": 1.53, "C8–F9": 1.36, "C8–F10": 1.35, "C8–F11": 1.34}, "bader_charge_e": -3.32, "bader_charges_e": {"O1": -1.31, "C2": 0.67, "C3": -0.62, "F4": -0.73, "C5": -0.61, "C6": 0.69, "O7": -1.31, "C8": 1.77, "F9": -0.62, "F10": -0.62, "F11": -0.63}, "work_function_eV": {"clean": 4.58, "with_it": 4.94}, "d_band_centre_of_the_bonded_atoms_when_clean_eV": -3.3, "largest_move_of_a_slab_atom_Å": 0.49, "wavenumbers_cm-1": "264i 17 30 77 114 125 152 181 191 237 265 280 285 373 390 464 483 497 514 570 587 676 691 728 777 975 1073 1108 1142 1201 1276 1409 1466", "structure_Å": "O1 0.00 0.00 1.49; C2 1.32 0.09 1.30; C3 2.00 1.26 1.04; F4 0.87 2.55 1.44; C5 2.14 -1.10 1.01; C6 2.68 -2.01 1.90; O7 3.53 -2.95 1.56; C8 2.32 -2.08 3.39; F9 1.65 -3.23 3.64; F10 3.44 -2.09 4.15; F11 1.55 -1.05 3.79; Al(s) -1.09 0.33 0.08; Al(s) 3.52 2.05 0.03; Al(s) 0.82 3.08 -0.31; Al(s) 1.34 -2.05 -0.74; Cu(s) 3.50 -0.58 -0.42; Al(s) 4.35 -2.91 -0.08"}}, "notes": ["Whatever has over nine atoms other than H is in a wider cell than the rest. Each energy is taken against its own cell's clean slab."], "run_times": ["a search for a fragment's poses with the learned potential PET-MAD (107 atoms): 935 s on 16 vCPUs (AMD EPYC).", "a search for a step's saddles with the learned potential PET-MAD (107 atoms): 1,401 s on 16 vCPUs (Intel Xeon).", "rev-vdW-DF2 search for a saddle and its ends in our DFT code, with the learned potential PET-MAD choosing the steps (107 atoms): 7,810 s on 16 vCPUs (Intel Xeon).", "rev-vdW-DF2 relaxation of a slab in our DFT code (96 atoms): 142 s on 16 vCPUs (Intel Xeon).", "rev-vdW-DF2 single point on a slab in our DFT code, with a search for lower electronic states, 3 runs (96 to 107 atoms): 22 to 309 s each on 16 vCPUs (AMD EPYC, Intel Xeon).", "r²SCAN+rVV10 single point on a slab in our DFT code, with a search for lower electronic states, 2 runs (96 to 107 atoms): 81 to 212 s each on 16 vCPUs (AMD EPYC, Intel Xeon).", "optB88-vdW single point on a slab in our DFT code, with a search for lower electronic states, 2 runs (96 to 107 atoms): 63 to 64 s each on 16 vCPUs (Intel Xeon).", "RPBE single point on a slab in our DFT code, with a search for lower electronic states, 2 runs (96 to 107 atoms): 20 to 44 s each on 16 vCPUs (AMD EPYC, Intel Xeon).", "searches for saddles and their ends with a learned potential, and not DFT (107 atoms): 18 s on one shared H100.", "rev-vdW-DF2 force constants of an adsorbate by finite differences in our DFT code, 2 runs (107 atoms): 742 to 2,127 s each on 16 vCPUs (AMD EPYC, Intel Xeon)."]}